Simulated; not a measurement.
{"formula": "CaAlTaO5", "space_group": "C2/c", "property": "vacancy", "of": {"defect": "Al vacancy", "charge": 0}, "method": {"name": "r²SCAN supercell, relaxed in a fixed cell", "program": "dft", "known_error": "In 25 pure metals the vacancy's energy was 0.3 eV from the measured one on average and up to 1.1 eV off, and five vacancies other than O's in compounds with a gap were 0.2 to 1.1 eV too low; no alloy or metallic compound was checked, and of magnetic compounds only two oxides, whose O vacancies were 0.3 and 0.9 eV too high."}, "notes": ["It is in a supercell of 80 atoms that repeats every 10.3 Å.", "In the compound the chemical potential of Al is at most its element's, and wherever it is lower, the vacancy costs less by as much.", "Only the neutral defect was calculated, though in a crystal with a gap a charged one may cost less.", "The values leave out spin–orbit coupling.", "The remaining notes are on the crystal's structure and ground state.", "In a wide-gap oxide of Ti, V, Nb, Ta, Mo or W, the gap in r²SCAN is typically 0 to 15% below the measured edge of absorption, by our tests."], "values": {"formation_energy_with_its_atom_put_in_its_element_eV": 11.47, "the_same_with_no_atom_moved_eV": 13.83, "element_as": "fcc Al (space group Fm-3m)", "change_of_net_moment_muB": 1.0}, "structure": {"cell": {"a": 6.719, "b": 8.939, "c": 7.368, "beta": 114.4}, "sites": [["Ca", "4e", 0, 0.3325, 0.25], ["Al", "4e", 0, 0.6835, 0.25], ["Ta", "4a", 0, 0, 0], ["O", "4e", 0, 0.0744, 0.25], ["O", "8f", 0.1037, 0.2038, 0.6128], ["O", "8f", 0.1913, 0.4419, 0.9127]], "relaxed_in": "r²SCAN", "starting_structure": "a calculated one from the Materials Project"}, "ground_state": {"method": "r²SCAN", "program": "dft", "energy_above_hull_meV_per_atom": 7, "magnetic_order": "none"}, "notes_on_the_results": {"notes": ["Relaxing moves the nearest atoms: 4 O by between 0.23 Å inwards and 0.27 Å outwards. That counts only the distance from the site, and the whole move is up to 1.71 Å. The distances that shorten by 0.4 Å or more, to under 3.6 Å, are 1 O–O from 2.86 to 1.32 Å, 2 Ca–O from 3.38 to 2.45 Å, 1 Al–Ca from 3.69 to 3.27 Å, 3 Ca–O from 3.38 to 2.91 Å, 1 O–Ta from 4.28 to 3.08 Å, 1 Ca–O from 4.94 to 3.47 Å and 7 more, which may include new bonds. One further Ca atom moves by 0.7 Å.", "The crystal's gap in r²SCAN is 4.49 eV, and the vacancy leaves 1.0 electrons in it, about 0.8 eV above the valence band, and 1.0 electrons in it, about 1.2 eV above the valence band, and 1.0 empty states in it, about 2.3 eV above the valence band. Further filled levels lie up to about 0.3 eV above the valence band.", "A learned potential (PET-OMat) gave DFT its first guess. It also pushed the atoms around this vacancy to look for other minima, and the lowest that it reached in that way led DFT to a higher form. Six further starting structures for DFT had a new bond between two of the vacancy's anions, or one anion moved into the empty site. One of the first kind gave the lowest form. Also relaxed: the same site from a starting structure with bonded anions, 0.34 eV higher (its largest move is O's 1.50 Å, its shortest new contact is O–O at 1.34 Å and its highest filled level lies about 1.0 eV above the valence band); the same site from a starting structure with bonded anions, 0.52 eV higher (its largest move is O's 1.08 Å, its shortest new contact is O–O at 1.32 Å and its highest filled level lies about 0.7 eV above the valence band); the same site from its first guess, 0.64 eV higher (its largest move is O's 1.03 Å and its shortest new contact is O–O at 1.49 Å); the same site from a pushed guess, 0.74 eV higher."]}, "run_times": {"this_property": ["The learned potential PET-OMat, relaxations of a supercell with a vacancy (79 atoms, 1 defect position): 85 s on 16 vCPUs (AMD EPYC).", "r²SCAN relaxation in a fixed cell, 19 runs (8 k-points): from 32 s (79 atoms, 9 steps) to 2.4 min (79 atoms, spin-polarised, 15 steps) on 16 vCPUs (AMD EPYC), summing to 24 min.", "r²SCAN single point, 21 runs (79 atoms, spin-polarised): from 24 s (8 k-points) to 1.9 min (3×3×3 k-mesh) on 16 vCPUs, summing to 15 min.", "r²SCAN single point, 2 runs (16 atoms): 14 s (40 k-points) and 24 s (135 k-points) on 4 vCPUs (AMD EPYC).", "Together these used 11 vCPU-hours.", "Its runs, timed or not, include those on the perfect crystal, but not any shared ones behind its element's energy."]}}